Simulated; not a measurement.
{"material": "Sb(0001) on Ta₃N₅(110) (pseudobrookite structure)", "family": "metal films on covalent crystals", "design": {"metal": "Sb(0001)", "substrate": "Ta3N5(110)"}, "interface": "Sb(0001) on Ta₃N₅(110) (pseudobrookite structure)", "metal_structure": "α-arsenic", "model": "A clean film on a clean face, at 0 K. It is strained to a common cell with at least six of its atoms to a layer, and never to a smaller one or a multiple of that, even where the two lattices match, so it usually meets the face at many different sites. The work of adhesion is the work to part them, or twice the metal's surface energy if that is less. The contact angle follows from it by the Young–Dupré equation.", "method": "r²SCAN+rVV10 with PAW at 450 eV, in the DFT code. The learned potential PET-MAD searched for the face's reconstruction and the film's placing, and DFT relaxed the lowest that it found, with the ceramic's lower half held and the film's outer layers rigid. There is no dipole correction. Each material's crystal and surface energy, and an insulator's band edges, were calculated once beforehand, and aren't among this design's timed runs.", "check_against_measurements": {"summary": "This method failed its check. The work of adhesion was compared with published wetting, mostly read at second hand. Nearly all is of liquid drops, whose works were divided by 0.78, the median ratio of the liquids' measured tensions to the calculated surface energies. On 27 pairs, changes were 0.65 J/m² off, where 0.45 was allowed and predicting none gives 0.61, and the values were 0.7 J/m² too high on average, perhaps because the measured faces were oxidised. Changes of metal on one crystal were 0.44 off, against 0.70, and changes of crystal 0.92, against 0.36. The angle was not scored, and the height and the barrier are unchecked. Only six of the listed crystals were compared, and no film of Sb, Bi or a compound.", "properties": {}}, "warnings": ["A barrier below about 1 eV may be no barrier at all, since r²SCAN's Fermi level stops near its own conduction edge, which lies up to 0.8 eV below HSE06's."], "work_of_adhesion_J_per_m2": 0.46, "work_to_part_J_per_m2": 0.46, "work_to_part_before_sides_relax_J_per_m2": 0.53, "work_to_part_by_PET_MAD_J_per_m2": 0.24, "given_back_as_sides_relax_J_per_m2": {"film": 0.03, "ceramic": 0.04}, "contact_angle_degrees": 58, "metal_surface_energy_J_per_m2": 0.3, "ceramic_surface_energy_mean_of_both_faces_J_per_m2": 1.48, "first_layer_above_highest_ceramic_atom_angstrom": 2.44, "first_layer_to_nearest_ceramic_atom": {"Sb–N": {"least_angstrom": 2.94, "mean_angstrom": 3.22, "film_atoms": 7, "film_atoms_near_the_least": 4, "near_means_within_angstrom": 0.35}, "Sb–Ta": {"least_angstrom": 3.08, "mean_angstrom": 3.54, "film_atoms": 7, "film_atoms_near_the_least": 4, "near_means_within_angstrom": 0.35}}, "in_the_top_angstrom_of_a_cell_of_the_bare_face": "5 N and 3 Ta", "area_angstrom2": 112.4, "film_principal_strains": [0.0356, -0.0438], "angle_as_laid_between_film_shortest_in_plane_bond_and_face_shortest_repeat_degrees": 20.6, "k_mesh": [3, 3, 1], "electron_barrier_with_HSE06_edges_eV": 0.74, "ceramic_HSE06_gap_on_its_mesh_eV": 2.29, "barrier_range_over_the_middle_atoms_eV": 0.15, "barrier_definition": "The bulk's HSE06 conduction edge, lined up on the electrostatic potential at the slab's middle atoms, less the slab's r²SCAN+rVV10 Fermi level. The range is the span of those atoms' line-ups. That span is between single sites of a thin, relaxed slab, and isn't the mean's error. In 173 test designs the innermost atoms alone moved the mean by at most about 0.25 eV.", "bulk_HSE06_and_r2SCAN_edges_seconds_on_16_CPUs": 50, "crystals": ["Ta₃N₅ is indexed in Cmcm, with a = 3.869 Å, b = 10.242 Å, c = 10.269 Å, as DFT relaxed it. It started from the Crystallography Open Database's entry 1005006, which PET-MAD relaxed first.", "Sb is indexed in R-3m, with a = 4.328 Å, c = 11.344 Å, as DFT relaxed it. It started from the Crystallography Open Database's entry 9009655, which PET-MAD relaxed first."], "structure_relaxed_by_PET_MAD": {"cell_angstrom": [[0.0, -10.948, 0.0], [10.269, -5.474, 0.0], [0.0, 0.0, 32.278]], "elements": ["N", "N", "N", "N", "N", "N", "Ta", "Ta", "Ta", "Ta", "Ta", "Ta", "N", "N", "N", "N", "N", "N", "N", "N", "Ta", "Ta", "Ta", "Ta", "Ta", "Ta", "N", "N", "N", "N", "N", "N", "N", "N", "N", "N", "N", "N", "Ta", "Ta", "Ta", "Ta", "Ta", "Ta", "N", "N", "N", "N", "N", "N", "N", "N", "Ta", "Ta", "Ta", "Ta", "Ta", "Ta", "N", "N", "N", "N", "N", "N", "N", "N", "N", "N", "N", "N", "Ta", "Ta", "Ta", "Ta", "Ta", "Ta", "N", "N", "N", "N", "N", "N", "N", "N", "Ta", "Ta", "Ta", "Ta", "Ta", "Ta", "N", "N", "N", "N", "N", "N", "Sb", "Sb", "Sb", "Sb", "Sb", "Sb", "Sb", "Sb", "Sb", "Sb", "Sb", "Sb", "Sb", "Sb", "Sb", "Sb", "Sb", "Sb", "Sb", "Sb", "Sb", "Sb", "Sb", "Sb", "Sb", "Sb", "Sb", "Sb", "Sb", "Sb", "Sb", "Sb", "Sb", "Sb", "Sb", "Sb", "Sb", "Sb", "Sb", "Sb", "Sb", "Sb"], "positions_angstrom": [[9.493, -10.912, 5.5], [9.493, -5.438, 5.5], [5.909, -10.912, 5.501], [5.909, -5.437, 5.501], [2.567, -6.123, 5.829], [2.567, -11.597, 5.829], [7.702, -6.27, 6.057], [7.702, -11.744, 6.057], [4.515, -6.806, 6.212], [4.515, -12.28, 6.212], [0.618, -6.806, 6.213], [0.618, -1.332, 6.213], [9.014, -7.831, 6.431], [9.014, -13.305, 6.431], [6.388, -7.834, 6.414], [6.388, -13.308, 6.414], [1.207, -8.743, 6.679], [1.207, -3.269, 6.679], [3.927, -8.741, 6.684], [3.927, -3.267, 6.684], [5.742, -9.497, 7.017], [5.742, -4.023, 7.017], [9.66, -9.499, 7.02], [9.66, -14.973, 7.02], [2.567, -10.09, 7.236], [2.567, -4.616, 7.236], [7.701, -10.597, 7.558], [7.701, -5.123, 7.558], [0.718, -5.792, 7.774], [0.718, -11.266, 7.774], [4.414, -5.794, 7.775], [4.414, -11.268, 7.775], [9.506, -9.363, 9.109], [9.506, -14.838, 9.109], [5.898, -9.363, 9.109], [5.898, -3.889, 9.109], [2.567, -10.056, 9.326], [2.567, -4.581, 9.326], [7.701, -10.419, 9.588], [7.701, -4.945, 9.588], [4.518, -5.569, 9.769], [4.518, -11.044, 9.769], [0.617, -5.569, 9.769], [0.617, -11.044, 9.769], [9.046, -6.397, 10.082], [9.046, -11.871, 10.082], [6.357, -6.397, 10.082], [6.357, -11.871, 10.082], [1.226, -7.297, 10.388], [1.219, -1.831, 10.381], [3.91, -7.304, 10.381], [3.907, -12.779, 10.375], [5.741, -8.139, 10.668], [5.742, -13.611, 10.677], [9.656, -8.143, 10.681], [9.657, -13.61, 10.684], [2.57, -8.762, 10.913], [2.562, -3.296, 10.882], [7.707, -9.138, 11.157], [7.705, -14.587, 11.145], [0.771, -9.782, 11.372], [0.767, -4.336, 11.394], [4.362, -9.794, 11.379], [4.353, -4.328, 11.377], [9.524, -7.896, 12.713], [9.527, -13.342, 12.726], [5.898, -7.883, 12.69], [5.864, -13.354, 12.7], [2.575, -8.552, 12.981], [2.552, -3.107, 12.932], [7.712, -9.048, 13.233], [7.693, -14.51, 13.224], [4.526, -9.645, 13.475], [4.5, -4.181, 13.476], [0.625, -9.621, 13.461], [0.619, -4.186, 13.494], [9.059, -10.41, 13.84], [9.064, -4.917, 13.795], [6.354, -10.424, 13.772], [6.341, -4.938, 13.717], [1.247, -5.835, 14.197], [1.255, -11.323, 14.001], [3.894, -5.836, 14.183], [3.884, -11.3, 14.137], [5.792, -6.85, 14.253], [5.758, -12.332, 14.28], [9.656, -6.823, 14.262], [9.628, -12.344, 14.329], [2.581, -7.384, 14.524], [2.566, -1.911, 14.406], [7.705, -7.488, 14.681], [7.67, -13.018, 14.681], [0.762, -8.272, 14.988], [0.78, -2.754, 14.987], [4.444, -8.266, 14.965], [4.337, -2.791, 14.956], [9.164, -23.395, 17.551], [10.437, -16.572, 17.333], [12.032, -20.434, 17.495], [15.13, -28.228, 17.467], [13.4, -24.164, 17.535], [16.416, -21.199, 17.323], [7.649, -19.694, 17.398], [11.494, -22.744, 19.181], [12.953, -26.72, 18.756], [14.515, -19.678, 18.935], [7.152, -21.972, 19.102], [15.97, -23.567, 18.904], [8.567, -14.965, 18.835], [10.038, -18.895, 18.968], [6.527, -13.537, 21.486], [7.994, -17.448, 21.486], [9.461, -21.358, 21.486], [12.395, -18.23, 21.486], [10.928, -25.268, 21.486], [13.862, -22.14, 21.486], [15.329, -26.05, 21.486], [8.972, -23.704, 22.996], [10.439, -16.666, 22.996], [11.906, -20.576, 22.996], [14.84, -28.396, 22.996], [13.373, -24.486, 22.996], [16.307, -21.358, 22.996], [7.505, -19.794, 22.996], [11.417, -22.922, 25.268], [12.884, -26.832, 25.268], [14.351, -19.794, 25.268], [7.016, -22.14, 25.268], [15.818, -23.704, 25.268], [8.483, -15.102, 25.268], [9.95, -19.012, 25.268], [6.527, -13.537, 26.778], [7.994, -17.448, 26.778], [9.461, -21.358, 26.778], [12.395, -18.23, 26.778], [10.928, -25.268, 26.778], [13.862, -22.14, 26.778], [15.329, -26.05, 26.778]]}, "structure_relaxed_by_DFT": {"cell_angstrom": [[0.0, -10.948, 0.0], [10.269, -5.474, 0.0], [0.0, 0.0, 32.278]], "elements": ["N", "N", "N", "N", "N", "N", "Ta", "Ta", "Ta", "Ta", "Ta", "Ta", "N", "N", "N", "N", "N", "N", "N", "N", "Ta", "Ta", "Ta", "Ta", "Ta", "Ta", "N", "N", "N", "N", "N", "N", "N", "N", "N", "N", "N", "N", "Ta", "Ta", "Ta", "Ta", "Ta", "Ta", "N", "N", "N", "N", "N", "N", "N", "N", "Ta", "Ta", "Ta", "Ta", "Ta", "Ta", "N", "N", "N", "N", "N", "N", "N", "N", "N", "N", "N", "N", "Ta", "Ta", "Ta", "Ta", "Ta", "Ta", "N", "N", "N", "N", "N", "N", "N", "N", "Ta", "Ta", "Ta", "Ta", "Ta", "Ta", "N", "N", "N", "N", "N", "N", "Sb", "Sb", "Sb", "Sb", "Sb", "Sb", "Sb", "Sb", "Sb", "Sb", "Sb", "Sb", "Sb", "Sb", "Sb", "Sb", "Sb", "Sb", "Sb", "Sb", "Sb", "Sb", "Sb", "Sb", "Sb", "Sb", "Sb", "Sb", "Sb", "Sb", "Sb", "Sb", "Sb", "Sb", "Sb", "Sb", "Sb", "Sb", "Sb", "Sb", "Sb", "Sb"], "positions_angstrom": [[9.493, -10.912, 5.5], [9.493, -5.438, 5.5], [5.909, -10.912, 5.501], [5.909, -5.437, 5.501], [2.567, -6.123, 5.829], [2.567, -11.597, 5.829], [7.702, -6.27, 6.057], [7.702, -11.744, 6.057], [4.515, -6.806, 6.212], [4.515, -12.28, 6.212], [0.618, -6.806, 6.213], [0.618, -1.332, 6.213], [9.014, -7.831, 6.431], [9.014, -13.305, 6.431], [6.388, -7.834, 6.414], [6.388, -13.308, 6.414], [1.207, -8.743, 6.679], [1.207, -3.269, 6.679], [3.927, -8.741, 6.684], [3.927, -3.267, 6.684], [5.742, -9.497, 7.017], [5.742, -4.023, 7.017], [9.66, -9.499, 7.02], [9.66, -14.973, 7.02], [2.567, -10.09, 7.236], [2.567, -4.616, 7.236], [7.701, -10.597, 7.558], [7.701, -5.123, 7.558], [0.718, -5.792, 7.774], [0.718, -11.266, 7.774], [4.414, -5.794, 7.775], [4.414, -11.268, 7.775], [9.506, -9.363, 9.109], [9.506, -14.838, 9.109], [5.898, -9.363, 9.109], [5.898, -3.889, 9.109], [2.567, -10.056, 9.326], [2.567, -4.581, 9.326], [7.701, -10.419, 9.588], [7.701, -4.945, 9.588], [4.518, -5.569, 9.769], [4.518, -11.044, 9.769], [0.617, -5.569, 9.769], [0.617, -11.044, 9.769], [9.046, -6.397, 10.082], [9.046, -11.871, 10.082], [6.357, -6.397, 10.082], [6.357, -11.871, 10.082], [1.23, -7.304, 10.376], [1.224, -1.836, 10.362], [3.905, -7.307, 10.37], [3.908, -12.784, 10.359], [5.726, -8.132, 10.674], [5.738, -13.606, 10.684], [9.668, -8.134, 10.683], [9.668, -13.606, 10.694], [2.565, -8.75, 10.93], [2.568, -3.272, 10.884], [7.71, -9.116, 11.146], [7.708, -14.569, 11.137], [0.767, -9.79, 11.372], [0.768, -4.34, 11.384], [4.367, -9.799, 11.372], [4.361, -4.333, 11.371], [9.548, -7.918, 12.706], [9.543, -13.364, 12.725], [5.887, -7.906, 12.684], [5.854, -13.381, 12.699], [2.58, -8.564, 12.967], [2.563, -3.104, 12.903], [7.718, -9.064, 13.209], [7.7, -14.519, 13.213], [4.545, -9.655, 13.457], [4.524, -4.201, 13.452], [0.615, -9.638, 13.453], [0.603, -4.201, 13.464], [9.065, -10.431, 13.818], [9.067, -4.941, 13.794], [6.36, -10.441, 13.761], [6.348, -4.96, 13.72], [1.254, -5.862, 14.124], [1.26, -11.343, 13.977], [3.891, -5.86, 14.118], [3.888, -11.328, 14.062], [5.797, -6.87, 14.244], [5.756, -12.34, 14.274], [9.67, -6.839, 14.258], [9.647, -12.35, 14.329], [2.589, -7.405, 14.517], [2.576, -1.941, 14.385], [7.715, -7.555, 14.646], [7.67, -13.06, 14.653], [0.772, -8.288, 14.995], [0.794, -2.785, 14.975], [4.454, -8.282, 14.959], [4.33, -2.823, 14.955], [9.156, -23.412, 17.539], [10.437, -16.555, 17.313], [12.01, -20.482, 17.467], [15.142, -28.215, 17.455], [13.385, -24.178, 17.527], [16.388, -21.197, 17.321], [7.629, -19.726, 17.433], [11.487, -22.756, 19.185], [12.953, -26.736, 18.742], [14.479, -19.672, 18.912], [7.156, -21.999, 19.123], [15.954, -23.571, 18.9], [8.553, -14.973, 18.828], [10.037, -18.9, 18.935], [6.515, -13.546, 21.36], [7.982, -17.456, 21.36], [9.449, -21.366, 21.36], [12.383, -18.238, 21.36], [10.916, -25.276, 21.36], [13.85, -22.148, 21.36], [15.317, -26.058, 21.36], [8.96, -23.712, 22.871], [10.427, -16.674, 22.871], [11.894, -20.584, 22.871], [14.828, -28.404, 22.871], [13.361, -24.494, 22.871], [16.295, -21.366, 22.871], [7.493, -19.802, 22.871], [11.405, -22.93, 25.142], [12.872, -26.84, 25.142], [14.339, -19.802, 25.142], [7.004, -22.148, 25.142], [15.806, -23.712, 25.142], [8.471, -15.11, 25.142], [9.938, -19.02, 25.142], [6.515, -13.546, 26.652], [7.982, -17.456, 26.652], [9.449, -21.366, 26.652], [12.383, -18.238, 26.652], [10.916, -25.276, 26.652], [13.85, -22.148, 26.652], [15.317, -26.058, 26.652]]}, "run_times": ["search of a film's placings with PET-MAD (138 atoms): 109 s on 16 vCPUs (Intel Xeon).", "r²SCAN+rVV10 relaxation of a slab, 5 runs (42 to 138 atoms): 49 to 745 s each on 16 vCPUs (AMD EPYC, Intel Xeon).", "r²SCAN+rVV10 levels of a slab (138 atoms): 207 s on 16 vCPUs (Intel Xeon)."]}